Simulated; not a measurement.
{"formula": "Mg4AgSn", "space_group": "C2/c", "property": "orbital make-up of the electronic states", "method": {"name": "r²SCAN, with Löwdin's projections of the states", "program": "our DFT code", "known_error": "In our tests on 61 crystals, our DFT code and VASP agreed within 0.05 eV on a centre and 1 point on a share nine times in ten, but another choice of orbitals often changes a share by 10 to 60% of itself, and typically moves a centre by 0.1 eV, or by 0.3 for an early metal's d and 0.7 for a metal's p."}, "notes": ["Our DFT code projects the states on free atoms' orbitals, made orthogonal by Löwdin's method, and our own script averages over energy, so counts and shares are approximate.", "A shell's centre is the mean energy of the middle 80% of its filled states, over all its element's atoms, and its marks are the means around their 10% and 90% points. Its count includes its share of the bonds, so a formally empty shell has one too.", "Energies are from the Fermi level, and states are counted down to −12 eV, or −17 for Sn 5s and Sn 5p. A shell may have gaps between its marks, so its centre is a mean and needn't be a level. Weight in a distant band can pull a mark far out, and the centre too.", "Densities of states are of both spins, and are converged to about 5%, except beside narrow peaks and in dips. Those at the Fermi level are averaged over about 0.1 eV, so beside a steep edge they take in its tail.", "These states are calculated without spin–orbit coupling, which would split Sn 5p."], "caution": "Some of these results are doubtful; see the notes after them.", "values": {"filled_shells": {"Ag 4d": {"electrons_per_atom": 9.9, "centre_eV": -5.72, "lower_mark_eV": -6.4, "upper_mark_eV": -4.9}, "Sn 5s": {"electrons_per_atom": 1.8, "centre_eV": -7.48, "lower_mark_eV": -8.9, "upper_mark_eV": -3.0}, "Sn 5p": {"electrons_per_atom": 4.2, "centre_eV": -2.65, "lower_mark_eV": -5.0, "upper_mark_eV": -0.7}}, "states_at_the_fermi_level_per_eV_per_atom": 0.34, "mean_states_per_eV_per_atom_in_ranges_from_the_fermi_level": {"−1.5 to 0 eV": 0.34, "−0.3 to 0 eV": 0.32, "0 to 0.3 eV": 0.3, "0 to 1.5 eV": 0.36}, "shares_at_the_fermi_level_percent": {"Sn 5p": 23, "Sn 5s": 2, "Ag 4d": 1, "the rest": 73}, "states_at_the_fermi_level_per_eV_per_atom_of_its_element": {"Ag 4d": 0.025, "Sn 5s": 0.045, "Sn 5p": 0.48}}, "structure": {"cell": {"a": 8.093, "b": 12.541, "c": 5.56, "beta": 109.87}, "sites": [["Mg", "8f", 0.1066, 0.1813, 0.0576], ["Mg", "8f", 0.2045, 0.4115, 0.3577], ["Ag", "4e", 0, 0.0016, 0.25], ["Sn", "4e", 0, 0.6234, 0.25]], "relaxed_in": "r²SCAN", "starting_structure": "a calculated one from the Alexandria database"}, "ground_state": {"method": "r²SCAN", "program": "our DFT code", "energy_above_hull_meV_per_atom": 93, "magnetic_order": "none"}, "notes_on_the_results": {"notes": ["Within 1.5 eV of the Fermi level the density of states, per eV and atom and averaged over about 0.1 eV, is highest (0.44) at +1.40 eV. Within 1.5 eV of the Fermi level it is lowest (0.28) at +0.20 eV.", "The rest of the states lies in shells that aren't named, such as most elements' outer s, or in no orbital, as between the atoms. At the Fermi level it is so large that the named shells are a poor description. Most metals' empty p shells aren't projected on, so their neighbours' counts and shares take in part of that weight."]}, "run_times": {"this_property": ["Our DFT code, r²SCAN single point with density of states (12 atoms, 252 k-points, 1,300-point k-mesh for the density of states): 40 s on 16 vCPUs (AMD EPYC)."]}}